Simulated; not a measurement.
{"series": "recombinative desorption, as the reaction changes (crystal: Ge; face: (001)-2×1; cover of the other sites: H; site: neighbouring atoms of two dimers in one row; site's atoms: Ge and Si)", "what_changes": "the reaction", "about": "These values are gathered from the members' own records, and the series may have further members that aren't given here. A pair of members is compared in the methods that have both. The methods disagree on it if two put it in opposite orders, each by more than any stated margin, and it's otherwise too close to tell if one is within that margin. Signs are counted likewise. A percentage is null where the mean size is within the margin. Agreement between methods doesn't show that they're right.", "quantities": [{"quantity": "the largest rise on the whole way from the reactants to the products, any desorption included, in eV", "methods_and_checks": ["Plane-wave PAW DFT on slabs in the DFT code, with no zero-point terms. A learned potential proposed the structures, r²SCAN+rVV10 converged them, and any other method is a single point on those. This sort of step missed our check against measurements. Against 6 measured barriers to the desorption of H₂ from Si, Ge and diamond, and of HCl and HBr from Ge, with zero-point terms added and the lowest of our mechanisms for each, r²SCAN+rVV10 was off by 0.33 eV on average (15% of their mean size), and too high in 4. On the same structures the error was 0.34 eV (15%) in HSE06-D3(BJ), 0.43 eV (19%) in rev-vdW-DF2, 0.49 eV (21%) in RPBE. Of 8 differences over 0.3 eV between those cases, r²SCAN+rVV10 had the right sign in 8, and was off by 0.63 eV (39%) on average. Most of the references rest on desorption peaks with an assumed prefactor, and are uncertain by about 15%. The largest misses, on diamond, are each for one mechanism. RPBE has no dispersion term, so can put a state that dispersion binds, as it does a large adsorbed molecule, far too high. The methods' agreement is therefore also counted without it. A value “on a cluster” is a hybrid's on the slab, corrected to the named method on a cluster that is cut from it, and so isn't independent of that hybrid's."], "members": [{"member": "Cl* + H* → HCl(g), at neighbouring atoms of two dimers in one row (Ge–Cl and Si–H)", "note": "No saddle was found.", "r²SCAN+rVV10": 2.7, "HSE06-D3(BJ)": 2.67, "rev-vdW-DF2": 2.29, "RPBE": 2.03, "ωB97M-V on a cluster": 2.79}, {"member": "H* + H* → H₂(g), at neighbouring atoms of two dimers in one row (Ge–H and Si–H)", "r²SCAN+rVV10": 1.99, "HSE06-D3(BJ)": 2.02, "rev-vdW-DF2": 1.78, "RPBE": 1.7, "ωB97M-V on a cluster": 2.51}], "agreement": {"margin": 0.03, "all methods but RPBE and ωB97M-V on a cluster": {"on_each_member's_sign": {"agree": 2, "disagree": 0}, "on_each_pair's_order": {"agree": 1, "disagree": 0}}, "all methods": {"on_each_member's_sign": {"agree": 2, "disagree": 0}, "on_each_pair's_order": {"agree": 1, "disagree": 0}}, "HSE06-D3(BJ) against r²SCAN+rVV10": {"on_each_member's_sign": {"agree": 2, "disagree": 0}, "on_each_pair's_order": {"agree": 1, "disagree": 0}, "mean_difference": 0.0, "mean_absolute_difference_as_percent_of_the_mean_size": 1.3, "mean_absolute_difference_in_changes_between_members_as_percent_of_their_mean_size": 8.5}, "rev-vdW-DF2 against r²SCAN+rVV10": {"on_each_member's_sign": {"agree": 2, "disagree": 0}, "on_each_pair's_order": {"agree": 1, "disagree": 0}, "mean_difference": -0.31, "mean_absolute_difference_as_percent_of_the_mean_size": 13.2, "mean_absolute_difference_in_changes_between_members_as_percent_of_their_mean_size": 28.2}, "RPBE against r²SCAN+rVV10": {"on_each_member's_sign": {"agree": 2, "disagree": 0}, "on_each_pair's_order": {"agree": 1, "disagree": 0}, "mean_difference": -0.48, "mean_absolute_difference_as_percent_of_the_mean_size": 20.5, "mean_absolute_difference_in_changes_between_members_as_percent_of_their_mean_size": 53.5}, "ωB97M-V on a cluster against r²SCAN+rVV10": {"on_each_member's_sign": {"agree": 2, "disagree": 0}, "on_each_pair's_order": {"agree": 1, "disagree": 0}, "mean_difference": 0.305, "mean_absolute_difference_as_percent_of_the_mean_size": 13.0, "mean_absolute_difference_in_changes_between_members_as_percent_of_their_mean_size": 60.6}}}, {"quantity": "the reaction energy, in eV", "methods_and_checks": ["Plane-wave PAW DFT on slabs in the DFT code, with no zero-point terms. A learned potential proposed the structures, r²SCAN+rVV10 converged them, and any other method is a single point on those. This sort of step missed our check against measurements. Against 6 measured barriers to the desorption of H₂ from Si, Ge and diamond, and of HCl and HBr from Ge, with zero-point terms added and the lowest of our mechanisms for each, r²SCAN+rVV10 was off by 0.33 eV on average (15% of their mean size), and too high in 4. On the same structures the error was 0.34 eV (15%) in HSE06-D3(BJ), 0.43 eV (19%) in rev-vdW-DF2, 0.49 eV (21%) in RPBE. Of 8 differences over 0.3 eV between those cases, r²SCAN+rVV10 had the right sign in 8, and was off by 0.63 eV (39%) on average. Most of the references rest on desorption peaks with an assumed prefactor, and are uncertain by about 15%. The largest misses, on diamond, are each for one mechanism. RPBE has no dispersion term, so can put a state that dispersion binds, as it does a large adsorbed molecule, far too high. The methods' agreement is therefore also counted without it. A value “on a cluster” is a hybrid's on the slab, corrected to the named method on a cluster that is cut from it, and so isn't independent of that hybrid's."], "members": [{"member": "Cl* + H* → HCl(g), at neighbouring atoms of two dimers in one row (Ge–Cl and Si–H)", "r²SCAN+rVV10": 2.7, "HSE06-D3(BJ)": 2.67, "rev-vdW-DF2": 2.29, "RPBE": 2.03, "ωB97M-V on a cluster": 2.79}, {"member": "H* + H* → H₂(g), at neighbouring atoms of two dimers in one row (Ge–H and Si–H)", "r²SCAN+rVV10": 1.98, "HSE06-D3(BJ)": 2.02, "rev-vdW-DF2": 1.78, "RPBE": 1.66}], "agreement": {"margin": 0.03, "all methods but RPBE and ωB97M-V on a cluster": {"on_each_member's_sign": {"agree": 2, "disagree": 0}, "on_each_pair's_order": {"agree": 1, "disagree": 0}}, "all methods": {"on_each_member's_sign": {"agree": 2, "disagree": 0}, "on_each_pair's_order": {"agree": 1, "disagree": 0}}, "HSE06-D3(BJ) against r²SCAN+rVV10": {"on_each_member's_sign": {"agree": 2, "disagree": 0}, "on_each_pair's_order": {"agree": 1, "disagree": 0}, "mean_difference": 0.005, "mean_absolute_difference_as_percent_of_the_mean_size": 1.5, "mean_absolute_difference_in_changes_between_members_as_percent_of_their_mean_size": 9.7}, "rev-vdW-DF2 against r²SCAN+rVV10": {"on_each_member's_sign": {"agree": 2, "disagree": 0}, "on_each_pair's_order": {"agree": 1, "disagree": 0}, "mean_difference": -0.305, "mean_absolute_difference_as_percent_of_the_mean_size": 13.0, "mean_absolute_difference_in_changes_between_members_as_percent_of_their_mean_size": 29.2}, "RPBE against r²SCAN+rVV10": {"on_each_member's_sign": {"agree": 2, "disagree": 0}, "on_each_pair's_order": {"agree": 1, "disagree": 0}, "mean_difference": -0.495, "mean_absolute_difference_as_percent_of_the_mean_size": 21.2, "mean_absolute_difference_in_changes_between_members_as_percent_of_their_mean_size": 48.6}}}]}